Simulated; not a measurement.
{"formula": "Ga7AlO12", "space_group": "P-1", "property": "spin–orbit splittings at the band edges", "method": {"name": "r²SCAN with spin–orbit coupling", "program": "dft", "known_error": "In our tests on 11 semiconductors with no atom heavier than tellurium, r²SCAN's split-off energies were typically 5% under the measured ones (in Carrier and Wei, arXiv:cond-mat/0403409), while its gaps are usually too narrow, and its spin splittings have had only one test against measurement (Sakano et al., arXiv:1205.3005)."}, "notes": ["The bands, and so the gap, were made self-consistent with spin–orbit coupling, with no atom moved.", "The crystal has an inversion, which with time reversal keeps every level twofold, so no band's spins are split.", "Coordinates of k are in the reciprocal axes of the conventional cell.", "The remaining notes are on the crystal's structure and ground state.", "The gap in r²SCAN is typically 20 to 30% too narrow, by our tests."], "structure": {"cell": {"a": 7.48, "b": 7.593, "c": 8.363, "alpha": 72.73, "beta": 75.3, "gamma": 67.4}, "sites": [["Ga", "2i", 0.0273, 0.291, 0.2881], ["Ga", "2i", 0.0935, 0.0899, 0.7048], ["Ga", "2i", 0.1635, 0.6586, 0.0444], ["Ga", "2i", 0.2259, 0.4576, 0.4614], ["Ga", "2i", 0.2768, 0.0415, 0.0368], ["Ga", "2i", 0.3427, 0.8434, 0.4545], ["Ga", "2i", 0.4102, 0.4113, 0.7969], ["Al", "2i", 0.4709, 0.21, 0.2102], ["O", "2i", 0.0376, 0.3103, 0.5267], ["O", "2i", 0.0516, 0.276, 0.0557], ["O", "2i", 0.1235, 0.8831, 0.618], ["O", "2i", 0.1249, 0.8677, 0.1315], ["O", "2i", 0.197, 0.4721, 0.6954], ["O", "2i", 0.2207, 0.4358, 0.2195], ["O", "2i", 0.2924, 0.0622, 0.2753], ["O", "2i", 0.3099, 0.0189, 0.8047], ["O", "2i", 0.3752, 0.6338, 0.3697], ["O", "2i", 0.3802, 0.6229, 0.878], ["O", "2i", 0.4496, 0.2231, 0.4359], ["O", "2i", 0.4619, 0.1936, 0.9779]], "relaxed_in": "r²SCAN", "starting_structure": "an ordered model of a disordered alloy, made by putting other elements into a structure from the Materials Project or the Crystallography Open Database and relaxing it with the learned potential PET-OMat"}, "values": {"r²SCAN_gap_without_the_coupling_eV": 3.23, "r²SCAN_gap_with_the_coupling_eV": 3.23, "valence_top_at": "near k = (0.04, 0.38, 0.33)", "conduction_bottom_at": "Γ", "valence_spin_splitting_meV": 0, "valence_spin_splitting_coefficient_α_eV_Å": 0, "conduction_spin_splitting_meV": 0, "conduction_spin_splitting_coefficient_α_eV_Å": 0}, "ground_state": {"method": "r²SCAN", "program": "dft", "energy_above_hull_meV_per_atom": 2, "magnetic_order": "none"}, "notes_on_the_results": {"notes": ["Without the coupling, neither edge is a threefold level that lies clear of the other bands, so no split-off energy is given."]}, "run_times": {"this_property": ["r²SCAN+SOC single point with band energies (40 atoms, 3×3×3 k-mesh, with a search for the band edges over many further k-points): 43 s on 16 vCPUs (AMD EPYC)."]}}